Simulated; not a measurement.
{"formula": "Zr2ZnGa2", "space_group": "Fdd2", "property": "plasma frequency and Fermi velocity", "method": {"name": "r²SCAN", "program": "The DFT code and BoltzTraP2 26.3.1", "known_error": "In our tests on 28 metals, its plasma frequencies missed the measured ones by 13% in the median and were mostly too high, most of all in the magnets Fe and FeSn, at 1.7 and 2.6 times the measured."}, "notes": ["BoltzTraP2 interpolated the bands from 195 irreducible k-points. The sums over the Fermi surface are at 300 K, without spin–orbit coupling. The plasma frequency is Drude's, unscreened. All electrons are taken to have one mean free path λ, which isn't calculated. Correlations that make electrons heavier are left out."], "values": {"plasma_frequency_eV": 3.5, "rms_fermi_velocity_1e5_m_per_s": 3.74, "resistivity_times_mean_free_path_1e-16_ohm_m2": 15.4, "lowest_plasma_frequency_eV": 2.9, "highest_plasma_frequency_eV": 4.04, "resistivity_times_mean_free_path_along_best_axis_1e-16_ohm_m2": 12.0, "resistivity_times_mean_free_path_along_worst_axis_1e-16_ohm_m2": 21.2}, "structure": {"cell": {"a": 9.479, "b": 13.804, "c": 5.461}, "sites": [["Zr", "16b", 0.0781, 0.1986, 0], ["Zn", "8a", 0, 0, 0.1626], ["Ga", "16b", 0.0732, 0.1195, 0.505]], "relaxed_in": "r²SCAN", "starting_structure": "a calculated one, made by putting other elements into a structure from the Materials Project or the Crystallography Open Database and relaxing it with the learned potential PET-OMat"}, "ground_state": {"method": "r²SCAN", "program": "dft", "energy_above_hull_meV_per_atom": 33, "magnetic_order": "none"}, "notes_on_the_results": {"notes": ["The plasma frequency is 4.04 eV along c, 3.49 along a and 2.90 along b, with a root mean square of 3.50. On their own k-mesh, these sums have 0.60 states per eV and atom at the Fermi level.", "The resistivity times λ is 12.0 × 10⁻¹⁶ Ω m² along c, 15.5 along a and 21.2 along b, with a harmonic mean of 15.4.", "The remaining notes are on the crystal's structure and ground state.", "Another structure of this formula, one from Alexandria in space group C2/m, lies 11 meV per atom below the crystal."]}, "run_times": {"this_property": ["r²SCAN single point with band energies, 3 runs (10 atoms, 240 k-points): from 11 s (bands at 90 k-points) to 23 s (bands at 320 k-points) on 16 vCPUs (AMD EPYC), summing to 45 s.", "BoltzTraP2, band interpolation and Boltzmann transport, 2 runs (10 atoms, 5 bands): 4 s (90 irreducible k-points) and 4 s (195 irreducible k-points) on 4 vCPUs (AMD EPYC).", "Together these used 13 vCPU-minutes."]}}